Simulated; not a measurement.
{"material": "amorphous SiO₂/largely crystalline HfO₂ with an oxide layer of 75% Sn and 25% Al", "family": "dipole layers between amorphous silica and largely crystalline hafnia", "design": {"dopant": "Sn", "codopant": "Al", "share": 25}, "added_cations_1e14_per_cm2": {"Al": 1.81, "Sn": 5.44}, "method": "Learned potentials made this structure. NEP89 quenched the two films, and PET-MAD relaxed them, and then, with every mass set to 25 u, melted the middle of the stack at 5000 K, held it at 3200 K for 4.5 ps, cooled it to 1400 K in 9 ps and then to 100 K, and relaxed it. r²SCAN at 500 eV (PAW, Γ point, dipole correction) then relaxed it for up to 12 steps, towards 0.12 eV/Å. Atoms tagged 0 stayed where the potentials put them, and those tagged 2 moved as one body. The undoped stacks' and crystalline oxides' values were calculated beforehand in the DFT code, with the same PAW files. A threshold shift is the vacuum step of a blank, which is the same stack with a layer of HfO₂, less this stack's.", "check_against_measurements": "This method missed its check: for six elements, differences between mean shifts were 0.32 V off, where 0.25 was allowed and predicting no change gives 0.44. That supports a large change's direction, and not its size. The other quantities are unchecked. Measured with Al alone, in other stacks: +40 mV for each 10¹⁴/cm² (Suarez-Segovia et al., IEEE Electron Device Letters), and +0.12 V for 0.56 nm of its oxide (Zheng et al., IEEE Transactions on Electron Devices, 2022). No measured shift was compared for Sn.", "limits": "There is no silicon channel, gate metal or fixed charge, and the layer was put at the interface by hand. The potentials have no explicit long-range electrostatics. PET-MAD's energies favour large dipoles more than r²SCAN's do, so it probably exaggerates differences between layers. The slab's free faces can set its gap. The melt's height is fixed by an assumed volume for each oxide, which the added thickness mostly repeats.", "note": "This is one small glass. Its step scatters from glass to glass by 0.6 to 1.2 V, depending on the layer, so only the mean of many is a prediction. A state's shares are as the DFT code divides it among the atoms, and another division would give other shares.", "zero_of_the_shifts": "The blank only adds HfO₂ to HfO₂, which should shift nothing, yet its vacuum step lies 0.26 ± 0.05 V from that of the stack with no layer, for an unknown cause. So the zero of these shifts is unsure by about that much, and those from the blank were mostly more negative than the measured ones.", "threshold_shift_of_all_cells_V": {"mean": 0.015, "standard_error": 0.067, "cells": 117, "mean_from_the_stack_with_no_layer": 0.282}, "r2SCAN": {"vacuum_step_hafnia_less_silica_eV": -1.546, "slab_gap_eV": 2.821, "highest_filled_state_shares": {"O": 0.94, "Si": 0.01, "Hf": 0.05, "Sn": 0.0, "Al": 0.0}, "lowest_empty_state_shares": {"O": 0.59, "Si": 0.03, "Hf": 0.03, "Sn": 0.35, "Al": 0.0}, "threshold_shift_V": 0.444, "largest_force_left_eV_per_angstrom": 0.057, "dopants": {"Al": {"effective_coordination_number": 5.09, "oxygen_bond_angstrom": 1.867, "share_of_its_oxygens_on_Si": 0.18, "share_of_its_oxygens_on_Hf": 0.73}, "Sn": {"effective_coordination_number": 4.75, "oxygen_bond_angstrom": 2.013, "share_of_its_oxygens_on_Si": 0.45, "share_of_its_oxygens_on_Hf": 0.41}}, "Si_O_Si_bridges": 42, "oxygens_on_one_Si": 12, "O_O_bonds": 0}, "structure_from_the_learned_potentials": {"cell_angstrom": [10.5, 10.5, 29.0], "elements": "O Si O Si O O Si Si O Si O Si O O O O Si O O O O Si Si O O O Si O O O O O Si O O O O Si O O O O Si O O Si Si Si O O O Si O O Si O O O O O O Si Si O O O O O Si Si Si Si O O O O O Hf O Hf O Hf O O O O Hf O O O Hf O O O Hf Hf O O O O O Hf O O O Hf O O O O O Hf Hf Hf Hf Hf Hf O O Hf O O O O Hf Hf O Hf O O Hf O Hf O O O O Hf Hf Hf O O O O Sn O Al O O O O O Sn O O Al O Sn O O O O Sn O O Sn Sn", "tags": "11000111100000111010100001100110101010001001010000001100100111111111110012121112111122121221121111122122122212211212212221221212222211112212121111111111111111111111111", "positions_angstrom": [[3.304, 9.442, 13.454], [8.66, 2.041, 13.766], [5.775, 4.204, 5.6], [0.482, 7.724, 6.244], [7.397, 4.171, 7.61], [2.985, 3.366, 9.843], [5.493, 10.385, 10.848], [4.136, 6.248, 12.115], [4.82, 1.392, 10.792], [7.151, 4.893, 6.163], [1.87, 5.605, 8.479], [2.647, 4.184, 8.489], [4.549, 8.046, 6.502], [10.038, 4.964, 7.475], [7.258, 2.535, 9.732], [7.253, 1.809, 14.584], [6.398, 6.525, 9.872], [0.224, 9.252, 5.699], [7.472, 7.753, 9.882], [6.677, 8.81, 7.614], [5.867, 9.892, 12.345], [1.114, 0.074, 6.152], [10.056, 5.0, 5.844], [2.691, 8.866, 8.405], [0.391, 0.531, 7.52], [8.996, 3.601, 13.972], [3.283, 1.948, 10.588], [0.072, 7.45, 7.819], [1.223, 1.496, 5.371], [10.073, 5.976, 9.912], [2.558, 0.759, 9.74], [8.544, 4.627, 5.339], [2.802, 9.644, 9.847], [0.797, 4.043, 5.363], [3.783, 2.739, 17.805], [3.434, 2.932, 5.655], [6.787, 10.24, 9.858], [5.918, 7.465, 7.133], [4.088, 4.281, 7.754], [10.306, 6.548, 5.362], [3.677, 4.738, 11.928], [8.363, 1.619, 7.705], [0.286, 5.98, 8.5], [9.356, 3.674, 10.804], [2.669, 10.062, 6.205], [6.436, 1.434, 15.913], [9.507, 0.617, 8.327], [7.537, 9.067, 8.96], [5.611, 6.534, 8.425], [2.092, 7.518, 6.192], [8.942, 9.605, 8.432], [4.738, 3.371, 6.558], [9.863, 1.1, 14.348], [9.624, 1.23, 9.849], [7.131, 2.637, 8.095], [1.788, 3.089, 7.617], [7.395, 5.301, 10.208], [5.706, 2.26, 7.328], [6.842, 6.506, 6.196], [5.054, 4.301, 16.111], [4.345, 9.374, 10.277], [8.606, 2.236, 10.648], [2.704, 3.747, 12.799], [3.518, 3.704, 14.203], [2.692, 2.286, 12.084], [2.851, 7.206, 12.078], [4.761, 6.54, 13.632], [1.825, 9.231, 11.1], [2.126, 8.582, 12.587], [8.922, 5.23, 10.783], [1.808, 2.898, 5.98], [3.081, 8.616, 6.839], [8.983, 2.564, 19.359], [2.104, 8.939, 23.657], [5.481, 0.087, 19.865], [5.604, 8.937, 23.652], [4.761, 8.96, 15.602], [0.335, 6.618, 19.449], [5.738, 7.875, 19.659], [3.855, 2.54, 23.219], [2.176, 2.639, 19.868], [3.842, 1.454, 19.439], [3.823, 8.092, 18.04], [4.799, 1.512, 15.522], [3.857, 4.009, 21.828], [7.356, 4.008, 21.837], [5.53, 4.064, 18.136], [2.113, 6.496, 23.601], [2.035, 7.879, 19.86], [0.354, 4.012, 21.84], [7.354, 2.535, 23.223], [0.268, 5.028, 18.097], [7.53, 10.16, 18.456], [9.104, 6.495, 23.608], [3.875, 6.753, 19.57], [0.432, 1.454, 19.557], [2.094, 0.104, 19.883], [3.795, 0.052, 17.809], [2.064, 5.383, 19.97], [2.108, 3.688, 23.648], [7.358, 1.283, 21.637], [0.222, 1.087, 16.154], [3.863, 6.538, 21.642], [0.347, 1.286, 21.642], [6.938, 7.769, 17.427], [5.607, 5.127, 22.125], [0.352, 9.258, 21.843], [7.357, 6.536, 21.646], [6.69, 10.358, 16.22], [3.853, 9.257, 21.836], [9.102, 3.687, 23.656], [9.18, 3.815, 17.835], [2.116, 4.057, 18.325], [3.856, 7.789, 23.229], [2.112, 9.171, 18.311], [0.354, 7.791, 23.236], [9.104, 5.128, 22.132], [0.133, 10.455, 18.089], [5.606, 1.244, 23.589], [7.355, 7.788, 23.233], [3.853, 1.283, 21.637], [9.223, 0.174, 20.108], [7.357, 9.255, 21.838], [5.606, 6.493, 23.602], [5.574, 9.236, 18.158], [0.353, 2.54, 23.227], [2.546, 7.049, 15.28], [5.605, 10.371, 22.119], [0.356, 6.538, 21.651], [9.102, 8.939, 23.661], [2.103, 10.375, 22.125], [5.602, 3.686, 23.649], [7.404, 6.573, 19.395], [9.256, 2.425, 16.486], [7.133, 8.025, 14.128], [5.613, 2.623, 19.649], [2.103, 1.248, 23.593], [9.103, 10.375, 22.126], [7.265, 1.369, 19.504], [2.108, 5.128, 22.126], [3.848, 5.321, 18.169], [9.101, 1.245, 23.6], [9.082, 5.475, 20.016], [5.681, 5.364, 19.904], [3.656, 5.511, 15.375], [9.586, 9.165, 16.11], [9.169, 9.559, 18.716], [0.793, 2.446, 17.808], [6.646, 2.244, 17.35], [9.122, 7.898, 19.256], [7.445, 4.94, 17.982], [2.338, 4.224, 16.293], [3.41, 10.406, 15.48], [0.856, 8.383, 13.548], [1.271, 4.44, 13.001], [3.53, 2.854, 15.882], [2.219, 1.553, 15.568], [7.729, 8.669, 15.828], [1.694, 9.615, 16.174], [5.278, 6.643, 11.043], [0.845, 7.653, 17.665], [8.339, 1.725, 12.173], [10.077, 5.158, 13.661], [9.993, 6.297, 15.234], [9.021, 5.926, 12.227], [0.717, 7.856, 15.56], [5.277, 8.579, 13.7]]}, "structure_after_r2SCAN": {"cell_angstrom": [10.5, 10.5, 29.0], "elements": "O Si O Si O O Si Si O Si O Si O O O O Si O O O O Si Si O O O Si O O O O O Si O O O O Si O O O O Si O O Si Si Si O O O Si O O Si O O O O O O Si Si O O O O O Si Si Si Si O O O O O Hf O Hf O Hf O O O O Hf O O O Hf O O O Hf Hf O O O O O Hf O O O Hf O O O O O Hf Hf Hf Hf Hf Hf O O Hf O O O O Hf Hf O Hf O O Hf O Hf O O O O Hf Hf Hf O O O O Sn O Al O O O O O Sn O O Al O Sn O O O O Sn O O Sn Sn", "tags": "11000111100000111010100001100110101010001001010000001100100111111111110012121112111122121221121111122122122212211212212221221212222211112212121111111111111111111111111", "positions_angstrom": [[3.388, 9.298, 13.346], [8.82, 1.918, 13.671], [5.775, 4.204, 5.6], [0.482, 7.724, 6.244], [7.397, 4.171, 7.61], [2.987, 3.33, 9.807], [5.504, 10.383, 10.831], [4.181, 6.164, 12.041], [4.823, 1.381, 10.762], [7.151, 4.893, 6.163], [1.87, 5.605, 8.479], [2.647, 4.184, 8.489], [4.549, 8.046, 6.502], [10.038, 4.964, 7.475], [7.273, 2.53, 9.728], [7.391, 1.744, 14.426], [6.428, 6.52, 9.846], [0.224, 9.252, 5.699], [7.498, 7.746, 9.865], [6.677, 8.81, 7.614], [5.906, 9.893, 12.323], [1.114, 0.074, 6.152], [10.056, 5.0, 5.844], [2.691, 8.866, 8.405], [0.391, 0.531, 7.52], [9.276, 3.438, 13.971], [3.282, 1.911, 10.533], [0.072, 7.45, 7.819], [1.223, 1.496, 5.371], [10.077, 6.0, 9.915], [2.569, 0.726, 9.689], [8.544, 4.627, 5.339], [2.822, 9.624, 9.831], [0.797, 4.043, 5.363], [3.96, 2.517, 17.552], [3.434, 2.932, 5.655], [6.792, 10.244, 9.839], [5.918, 7.465, 7.133], [4.088, 4.281, 7.754], [10.306, 6.548, 5.362], [3.747, 4.666, 11.776], [8.363, 1.619, 7.705], [0.286, 5.98, 8.5], [9.4, 3.673, 10.732], [2.669, 10.062, 6.205], [6.588, 1.163, 15.669], [9.507, 0.617, 8.327], [7.537, 9.067, 8.96], [5.611, 6.534, 8.425], [2.092, 7.518, 6.192], [8.942, 9.605, 8.432], [4.738, 3.371, 6.558], [9.975, 0.879, 14.178], [9.672, 1.231, 9.825], [7.131, 2.637, 8.095], [1.788, 3.089, 7.617], [7.41, 5.284, 10.158], [5.706, 2.26, 7.328], [6.842, 6.506, 6.196], [5.237, 4.027, 15.861], [4.361, 9.359, 10.277], [8.651, 2.238, 10.596], [2.776, 3.7, 12.678], [3.678, 3.59, 14.005], [2.649, 2.23, 12.006], [2.895, 7.113, 11.964], [4.822, 6.42, 13.548], [1.841, 9.182, 11.058], [2.181, 8.477, 12.495], [8.926, 5.215, 10.741], [1.808, 2.898, 5.98], [3.081, 8.616, 6.839], [9.161, 2.304, 19.147], [2.282, 8.65, 23.341], [5.656, -0.191, 19.541], [5.783, 8.647, 23.336], [4.866, 8.726, 15.453], [0.5, 6.378, 19.166], [5.928, 7.604, 19.327], [4.034, 2.25, 22.903], [2.346, 2.377, 19.592], [4.033, 1.211, 19.168], [3.974, 7.867, 17.779], [4.959, 1.273, 15.263], [4.036, 3.72, 21.512], [7.535, 3.718, 21.521], [5.717, 3.787, 17.878], [2.292, 6.206, 23.285], [2.215, 7.632, 19.608], [0.532, 3.722, 21.524], [7.532, 2.245, 22.907], [0.462, 4.822, 17.804], [7.684, 9.866, 18.106], [9.282, 6.206, 23.292], [4.056, 6.513, 19.27], [0.571, 1.207, 19.29], [2.282, -0.145, 19.622], [3.945, -0.166, 17.513], [2.28, 5.132, 19.662], [2.286, 3.398, 23.332], [7.537, 0.993, 21.321], [0.406, 0.917, 15.946], [4.041, 6.248, 21.326], [0.525, 0.996, 21.326], [7.059, 7.45, 17.078], [5.786, 4.837, 21.809], [0.53, 8.968, 21.527], [7.536, 6.246, 21.33], [6.888, 10.076, 15.811], [4.031, 8.968, 21.52], [9.281, 3.397, 23.34], [9.375, 3.578, 17.644], [2.287, 3.805, 18.066], [4.034, 7.499, 22.913], [2.294, 8.954, 18.091], [0.532, 7.501, 22.92], [9.283, 4.838, 21.816], [0.369, 10.263, 17.825], [5.784, 0.954, 23.273], [7.533, 7.498, 22.917], [4.032, 0.993, 21.321], [9.384, -0.154, 19.751], [7.535, 8.965, 21.522], [5.784, 6.204, 23.286], [5.746, 8.959, 17.805], [0.531, 2.25, 22.911], [2.584, 6.758, 15.051], [5.784, 10.082, 21.804], [0.535, 6.248, 21.335], [9.281, 8.649, 23.345], [2.281, 10.085, 21.809], [5.78, 3.396, 23.333], [7.582, 6.317, 19.072], [9.35, 2.122, 16.357], [7.265, 7.828, 13.812], [5.792, 2.359, 19.404], [2.281, 0.958, 23.277], [9.281, 10.085, 21.81], [7.446, 1.055, 19.181], [2.286, 4.838, 21.81], [4.035, 5.16, 17.773], [9.279, 0.955, 23.284], [9.26, 5.184, 19.693], [5.818, 5.09, 19.589], [3.815, 5.332, 15.328], [9.655, 8.94, 16.171], [9.359, 9.27, 18.234], [0.925, 2.271, 17.561], [6.759, 1.888, 17.147], [9.27, 7.622, 18.911], [7.615, 4.658, 17.699], [2.483, 3.976, 16.058], [3.553, 10.218, 15.305], [0.906, 8.254, 13.444], [1.385, 4.469, 12.917], [3.725, 2.655, 15.607], [2.384, 1.373, 15.34], [7.929, 8.337, 15.522], [1.824, 9.422, 15.952], [5.341, 6.666, 11.037], [1.013, 7.453, 17.445], [8.43, 1.693, 12.096], [10.154, 5.083, 13.554], [9.933, 6.299, 15.07], [8.986, 5.842, 12.218], [0.851, 7.68, 15.408], [5.397, 8.429, 13.543]]}, "run_times": ["melt and quench of 2 cells with the learned potential PET-MAD, 64 runs (167 atoms): 3,048 to 6,376 s each on 4 vCPUs (AMD EPYC, Intel Xeon).", "r²SCAN relaxation, 128 runs (167 atoms): 121 to 1,069 s each on 16 vCPUs (AMD EPYC, Intel Xeon).", "HSE06 single point, 2 runs (167 atoms): 649 to 962 s each on 16 vCPUs (Intel Xeon)."]}